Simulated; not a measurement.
{"formula": "RuAl5", "space_group": "P-62m", "property": "optical response and colour of a metal", "method": {"name": "r²SCAN", "program": "dft", "known_error": "In our tests on 21 metals, its reflectance near 633 nm missed the measured one by 4 percentage points in the median, but by 19 to 28 in copper, TiN and AuAl₂, and in an earlier test by 38 in VN."}, "notes": ["The spectrum is that of independent particles, without local fields or spin–orbit coupling. The free electrons' damping isn't calculated, but taken as 0.1 eV. The transitions between bands are smeared by 0.1 eV, and their lifetimes, which would smooth peaks and dips, are left out.", "A reflectance is a flat surface's at normal incidence, and the colour is that of its mirror reflection in daylight. They and ε are means over polarisations. The film is free-standing and has that mean ε, and the sunlight is AM1.5G. The sphere is far smaller than the wavelength, and a value for a range is a mean over photon energy.", "The lowest plasmon is taken as the first energy at which ε₁ rises through zero with an ε₂ under 2, or under 5 if that zero is sharp. The strongest peak of energy loss can lie far higher. Over 8 eV ε₁ often grazes zero, so the plasmon can be many eV wide, and another zero could have counted. Its energy hasn't been tested against measurement."], "caution": "The crystal's structure or ground state is in some doubt; see the notes after the results.", "structure": {"cell": {"a": 4.748, "c": 4.493}, "sites": [["Ru", "1a", 0, 0, 0], ["Al", "2c", "1/3", "2/3", 0], ["Al", "3g", 0.3186, 0, 0.5]], "relaxed_in": "r²SCAN", "starting_structure": "a calculated one from the Alexandria database"}, "values": {"unscreened_plasma_energy_of_free_electrons_eV": 4.18, "least_unscreened_plasma_energy_over_polarisations_eV": 3.98, "polarisation_of_plasmon_and_onset": "along c", "lowest_plasmon_eV": 18.4, "interband_onset_eV": null, "reflectance_percent": {"450 nm": 63, "550 nm": 60, "633 nm": 59, "650 nm": 60}, "permittivity_at_633_nm": {"ε1": 21, "ε2": 40}, "interband_ε2": {"0.5 eV": 7.3, "0.75 eV": 6.6, "1 eV": 11, "1.25 eV": 24, "1.5 eV": 24, "2 eV": 39, "3 eV": 32, "5 eV": 13}, "colour_CIELAB": {"L*": 82, "a*": -1, "b*": -2, "C*": 3}, "sunlight_absorbed_by_an_opaque_piece_percent": 43, "daylight_through_a_10_nm_film_percent": 9, "width_of_hyperbolic_range_eV": 0.0, "absorption_of_a_small_sphere_in_water_um2_per_um3": {"400 to 700 nm": 6.3, "700 to 1350 nm": 2.2}, "mean_interband_ε2_from_800_to_2500_nm": 15}, "ground_state": {"method": "r²SCAN", "program": "dft", "energy_above_hull_meV_per_atom": 69, "magnetic_order": "none"}, "notes_on_the_results": {"notes": ["The free electrons' plasma energy is 4.18 eV (4.0 across c and 4.6 along c). The plasmon is given for light polarised along c, where the crystal conducts best. That polarisation's ε₁ first rises through zero at 0.76 eV, but with an ε₂ of 7.8 that is too damped to count as a plasmon. The lowest zero that is sharp, or has little loss, is the plasmon at 18.40 eV.", "Up to 8 eV, the mean ε₂ of the transitions between bands has a local peak of 45 at 2.4 eV. For light polarised along c, the ε₂ of the transitions between bands is already over 1 at 0.3 eV, the lowest energy that is looked at, so no onset is given. A clear window, in which it stays under 1 just above the plasmon, is looked for only where the plasmon lies under 5 eV.", "At 633 nm, depending on the polarisation, it reflects 56% across c and 65% along c, a contrast of 9 points.", "Between 0.5 and 5 eV, a small sphere of it in water absorbs with its most prominent peak at 0.73 eV, where its cross-section for each volume is 5.5 μm² per μm³ and ε is −4.2 + 8.5i for the polarisation that absorbs most. By 5 eV that cross-section has risen further, to 29. The sphere's plasmon needs ε₁ near −3.5 and a small ε₂.", "From 2.40 eV to 3.03 eV, ε₁ is negative for one polarisation and positive for another, and that is the widest of several such stretches. But to count as hyperbolic it has to be larger in size than ε₂ in both, and no such range is 0.05 eV wide. Within that stretch it comes nearest at 2.51 eV, where ε is 9.2 + 36i across c and −14 + 56i along c.", "The remaining notes are on the crystal's structure and ground state.", "Another structure of this formula, one from Alexandria in space group I4/mcm, lies 11 meV per atom below the crystal."]}, "run_times": {"this_property": ["r²SCAN single point with independent-particle optics (6 atoms, 810 k-points, 51 bands, k·p interpolation between the k-points): 31 s on 4 vCPUs (AMD EPYC)."]}}